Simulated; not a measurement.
{"formula": "C3H4N3ORbS3", "space_group": "P-1", "property": "electric field gradients and quadrupole couplings", "method": {"name": "r²SCAN+rVV10", "program": "dft", "known_error": "In our tests on 74 crystals, 83 quadrupole couplings of various elements lay typically 10% from the measured ones, and within 25% four times in five, though small ones can be far off."}, "notes": ["The gradients are for atoms at rest. Vzz is the tensor's principal value of largest size. A coupling is the size of eQVzz/h, for the isotope's tabulated quadrupole moment Q (Stone, IAEA, INDC(NDS)-0833, 2021). A site's number counts its element's sites in the structure's order.", "Our tests had no ²H, and no ¹⁴N in a molecule. Where water or a CH₃, NH₃ or NH₄ group turns, a measured coupling is an average, and can be far smaller.", "The remaining notes are on the crystal's structure and ground state.", "The gap in r²SCAN+rVV10 is typically 20 to 30% too narrow, by our tests."], "caution": "Some of these results are doubtful; see the notes after them.", "values": {"sites": {"Rb1": {"Vzz_1e21_V_per_m2": -4.37, "asymmetry": 0.54, "isotope": "87Rb", "quadrupole_coupling_size_MHz": 14.1, "highest_NQR_line_MHz": 7.37}, "Rb2": {"Vzz_1e21_V_per_m2": -2.12, "asymmetry": 0.78, "isotope": "87Rb", "quadrupole_coupling_size_MHz": 6.83, "highest_NQR_line_MHz": 3.74}, "C1": {"Vzz_1e21_V_per_m2": 2.79, "asymmetry": 0.88}, "C2": {"Vzz_1e21_V_per_m2": 2.57, "asymmetry": 0.75}, "C3": {"Vzz_1e21_V_per_m2": -2.64, "asymmetry": 0.97}, "C4": {"Vzz_1e21_V_per_m2": 2.8, "asymmetry": 0.9}, "C5": {"Vzz_1e21_V_per_m2": 2.68, "asymmetry": 0.66}, "C6": {"Vzz_1e21_V_per_m2": -2.63, "asymmetry": 0.91}, "O1": {"Vzz_1e21_V_per_m2": -14.5, "asymmetry": 0.83, "isotope": "17O", "quadrupole_coupling_size_MHz": 9.0, "highest_NQR_line_MHz": 2.45}, "O2": {"Vzz_1e21_V_per_m2": -13.7, "asymmetry": 0.88, "isotope": "17O", "quadrupole_coupling_size_MHz": 8.47, "highest_NQR_line_MHz": 2.28}, "N1": {"Vzz_1e21_V_per_m2": -5.25, "asymmetry": 0.67, "Vzz_axis": "at 88° to the line to its nearest atom, an H", "isotope": "14N", "quadrupole_coupling_size_MHz": 2.59, "highest_NQR_line_MHz": 2.38}, "N2": {"Vzz_1e21_V_per_m2": -7.37, "asymmetry": 0.52, "Vzz_axis": "at 59° to its shortest bond (to C)", "isotope": "14N", "quadrupole_coupling_size_MHz": 3.64, "highest_NQR_line_MHz": 3.21}, "N3": {"Vzz_1e21_V_per_m2": -5.33, "asymmetry": 0.63, "Vzz_axis": "at 89° to the line to its nearest atom, an H", "isotope": "14N", "quadrupole_coupling_size_MHz": 2.63, "highest_NQR_line_MHz": 2.39}, "N4": {"Vzz_1e21_V_per_m2": -5.38, "asymmetry": 0.62, "Vzz_axis": "at 90° to the line to its nearest atom, an H", "isotope": "14N", "quadrupole_coupling_size_MHz": 2.66, "highest_NQR_line_MHz": 2.4}, "N5": {"Vzz_1e21_V_per_m2": -7.49, "asymmetry": 0.51, "Vzz_axis": "at 59° to its shortest bond (to C)", "isotope": "14N", "quadrupole_coupling_size_MHz": 3.7, "highest_NQR_line_MHz": 3.24}, "N6": {"Vzz_1e21_V_per_m2": -5.37, "asymmetry": 0.6, "Vzz_axis": "at 88° to the line to its nearest atom, an H", "isotope": "14N", "quadrupole_coupling_size_MHz": 2.65, "highest_NQR_line_MHz": 2.39}, "H1": {"Vzz_1e21_V_per_m2": 2.59, "asymmetry": 0.2, "isotope": "2H", "quadrupole_coupling_size_MHz": 0.179, "highest_NQR_line_MHz": 0.143}, "H2": {"Vzz_1e21_V_per_m2": 4.14, "asymmetry": 0.11, "isotope": "2H", "quadrupole_coupling_size_MHz": 0.286, "highest_NQR_line_MHz": 0.222}, "H3": {"Vzz_1e21_V_per_m2": 3.8, "asymmetry": 0.11, "isotope": "2H", "quadrupole_coupling_size_MHz": 0.262, "highest_NQR_line_MHz": 0.204}, "H4": {"Vzz_1e21_V_per_m2": 2.72, "asymmetry": 0.19, "isotope": "2H", "quadrupole_coupling_size_MHz": 0.188, "highest_NQR_line_MHz": 0.15}, "H5": {"Vzz_1e21_V_per_m2": 2.73, "asymmetry": 0.19, "isotope": "2H", "quadrupole_coupling_size_MHz": 0.189, "highest_NQR_line_MHz": 0.151}, "H6": {"Vzz_1e21_V_per_m2": 4.07, "asymmetry": 0.08, "isotope": "2H", "quadrupole_coupling_size_MHz": 0.281, "highest_NQR_line_MHz": 0.217}, "H7": {"Vzz_1e21_V_per_m2": 2.79, "asymmetry": 0.19, "isotope": "2H", "quadrupole_coupling_size_MHz": 0.193, "highest_NQR_line_MHz": 0.154}, "H8": {"Vzz_1e21_V_per_m2": 3.44, "asymmetry": 0.11, "isotope": "2H", "quadrupole_coupling_size_MHz": 0.238, "highest_NQR_line_MHz": 0.185}, "S1": {"Vzz_1e21_V_per_m2": 19.5, "asymmetry": 0.75, "isotope": "33S", "quadrupole_coupling_size_MHz": 32.7, "highest_NQR_line_MHz": 17.8}, "S2": {"Vzz_1e21_V_per_m2": 19.3, "asymmetry": 0.75, "isotope": "33S", "quadrupole_coupling_size_MHz": 32.4, "highest_NQR_line_MHz": 17.6}, "S3": {"Vzz_1e21_V_per_m2": 19.9, "asymmetry": 0.84, "isotope": "33S", "quadrupole_coupling_size_MHz": 33.5, "highest_NQR_line_MHz": 18.6}, "S4": {"Vzz_1e21_V_per_m2": 20.8, "asymmetry": 0.78, "isotope": "33S", "quadrupole_coupling_size_MHz": 34.9, "highest_NQR_line_MHz": 19.2}, "S5": {"Vzz_1e21_V_per_m2": 19.4, "asymmetry": 0.76, "isotope": "33S", "quadrupole_coupling_size_MHz": 32.5, "highest_NQR_line_MHz": 17.8}, "S6": {"Vzz_1e21_V_per_m2": 19.1, "asymmetry": 0.67, "isotope": "33S", "quadrupole_coupling_size_MHz": 32.0, "highest_NQR_line_MHz": 17.2}}}, "structure": {"cell": {"a": 7.169, "b": 10.489, "c": 11.592, "alpha": 76.45, "beta": 81.18, "gamma": 89.8}, "sites": [["Rb", "2i", 0.2042, 0.3758, 0.4188], ["Rb", "2i", 0.2426, 0.5739, 0.0521], ["C", "2i", 0.0825, 0.2368, 0.0999], ["C", "2i", 0.1889, 0.0326, 0.0598], ["C", "2i", 0.2258, 0.0204, 0.5231], ["C", "2i", 0.2698, 0.2394, 0.9187], ["C", "2i", 0.3253, 0.8141, 0.4823], ["C", "2i", 0.4055, 0.0209, 0.34], ["O", "2i", 0.0252, 0.604, 0.303], ["O", "2i", 0.4788, 0.4, 0.1836], ["N", "2i", 0.0874, 0.1027, 0.1301], ["N", "2i", 0.1719, 0.305, 0.9931], ["N", "2i", 0.2394, 0.886, 0.5562], ["N", "2i", 0.2787, 0.1053, 0.9533], ["N", "2i", 0.3127, 0.0873, 0.4153], ["N", "2i", 0.4057, 0.8854, 0.3732], ["H", "2i", 0.017, 0.051, 0.2127], ["H", "2i", 0.0628, 0.6951, 0.2923], ["H", "2i", 0.0994, 0.3911, 0.7215], ["H", "2i", 0.1756, 0.8357, 0.6405], ["H", "2i", 0.3538, 0.0553, 0.8955], ["H", "2i", 0.426, 0.5584, 0.7851], ["H", "2i", 0.4767, 0.8349, 0.3146], ["H", "2i", 0.5002, 0.3053, 0.2035], ["S", "2i", 0.0408, 0.6866, 0.8011], ["S", "2i", 0.1032, 0.0946, 0.6236], ["S", "2i", 0.2041, 0.8705, 0.102], ["S", "2i", 0.3309, 0.6501, 0.5237], ["S", "2i", 0.3858, 0.3167, 0.7818], ["S", "2i", 0.4714, 0.9046, 0.7948]], "relaxed_in": "r²SCAN+rVV10", "starting_structure": "a measured one from the Crystallography Open Database"}, "ground_state": {"method": "r²SCAN+rVV10", "program": "dft", "energy_above_hull_meV_per_atom": 77, "magnetic_order": "none"}, "notes_on_the_results": {"notes": ["By Löwdin's projections, N2's p orbital along the axis of Vzz holds 1.60 electrons, and the two across it 1.20 each on average; N4's p orbital along the axis of Vzz holds 1.50 electrons, and the two across it 1.25 each on average; N5's p orbital along the axis of Vzz holds 1.60 electrons, and the two across it 1.19 each on average. These counts move charge from anions to cations, so they compare only between sites with like neighbours, and to about 0.03 electron. In our tests such counts followed large changes of a gradient, but not always those of about 10%.", "Where the asymmetry is near 1, Vzz's sign and axis say little."]}, "run_times": {"this_property": ["r²SCAN+rVV10 single point with electric field gradients (60 atoms, 54 k-points): 37 s on 16 vCPUs (AMD EPYC).", "r²SCAN+rVV10 single point (60 atoms, 54 k-points): 61 s on 16 vCPUs (AMD EPYC).", "Together these used 26 vCPU-minutes."]}}